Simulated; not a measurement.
{"formula": "Cu8Zn3", "space_group": "C2/m", "property": "relaxed structure and formation energy", "method": {"name": "r²SCAN", "program": "dft", "known_error": "On alloys and other crystals with few anions or none in our tests, it missed measured formation enthalpies by 0.05 eV per atom and volumes by 1.5% on average. Its competing phases and elements may have used any of our builds. Put on one zero, their energies agreed within 0.13 meV per atom in nine of ten, but about one magnetic run in fifty ended in another state."}, "notes": ["A learned potential took the relaxation's first steps, and DFT finished it. No distortion of lower symmetry was looked for, except any that an order of spins or orbitals brings, so the crystal may be unstable against one.", "The hull is built from a list of measured and predicted phases of these elements, in the same method. Most of those were relaxed by a learned potential and then loosely by DFT, which in a few left the potential's cell as it was.", "In our tests the cohesive energies of 22 transition metals missed by 0.4 eV per atom on average, and a compound carries its elements' errors in proportion.", "The states at the Fermi level are averaged over about 0.1 eV.", "A label such as Cu1 counts that element's sites, in the structure's order.", "The formation energy is relative to fcc Cu and hcp Zn.", "Our list of phases has no other structure of this formula, so none was compared."], "values": {"formation_energy_eV_per_atom": -0.075, "energy_above_hull_meV_per_atom": 3, "cohesive_energy_eV_per_atom": 3.31, "band_gap_eV": 0.0, "states_at_fermi_level_per_eV_per_atom": 0.27, "unenhanced_sommerfeld_coefficient_mJ_per_K2_per_mol_of_atoms": 0.64, "density_g_per_cm3": 8.89, "volume_Å3_per_atom": 11.96, "magnetic_order": "none", "dimensions_of_bonding": 3, "is_polar": false, "nearest_neighbours_Å": {"Cu–Cu": 2.55, "Cu–Zn": 2.55}, "neighbours": {"Cu1": "4 Zn (2 at 2.55, 1 at 2.56 and 1 at 2.58 Å) and 8 Cu (3 at 2.56, 4 at 2.57 and 1 at 2.59 Å) [cuboctahedron]", "Cu2": "8 Cu (2 at 2.55, 1 at 2.56 and 5 at 2.57 Å) and 4 Zn at 2.56 Å [cuboctahedron]", "Cu3": "5 Zn (1 at 2.55, 2 at 2.58 and 2 at 2.59 Å) and 7 Cu at 2.56 to 2.59 Å [cuboctahedron]", "Cu4": "4 Zn (2 at 2.55 and 2 at 2.57 Å) and 8 Cu (5 at 2.56 and 3 at 2.57 Å) [cuboctahedron]", "Zn1": "12 Cu (8 at 2.56 and 4 at 2.57 Å) [cuboctahedron]", "Zn2": "11 Cu at 2.55 to 2.59 Å and 1 Zn at 2.63 Å [cuboctahedron]"}, "lowest_mixture_of_other_formulas": [{"formula": "Cu3Zn", "space_group": "Pm-3m", "share_of_atoms": 0.938, "formation_energy_eV_per_atom": -0.076, "structure_is_by_analogy": true}, {"formula": "Cu5Zn8", "space_group": "I-43m", "share_of_atoms": 0.062, "formation_energy_eV_per_atom": -0.126, "structure_is_from": "the Materials Project"}], "energy_above_that_mixture_meV_per_atom": 3}, "structure": {"cell": {"a": 8.108, "b": 3.626, "c": 9.273, "beta": 105.17}, "sites": [["Cu", "4i", 0.1817, 0, 0.2715], ["Cu", "4i", 0.2733, 0, 0.9106], ["Cu", "4i", 0.3636, 0, 0.5466], ["Cu", "4i", 0.4551, 0, 0.1824], ["Zn", "2a", 0, 0, 0], ["Zn", "4i", 0.0938, 0, 0.6392]], "relaxed_in": "r²SCAN", "before_relaxation": {"source": "a calculated one from the Alexandria database", "space_group": "C2/m", "cell": {"a": 8.214, "b": 3.654, "c": 9.526, "beta": 105.76}, "sites": [["Cu", "4i", 0.1819, 0, 0.2714], ["Cu", "4i", 0.2731, 0, 0.9108], ["Cu", "4i", 0.3632, 0, 0.5467], ["Cu", "4i", 0.455, 0, 0.1821], ["Zn", "2a", 0, 0, 0], ["Zn", "4i", 0.0936, 0, 0.6393]]}}, "notes_on_the_results": {"notes": ["The relaxed crystal is itself among the listed phases, one from Alexandria.", "No lower state came from starting with parallel spins."]}, "run_times": {"relaxation_and_ground_state": ["The learned potential PET-MAD, first guess at the structure, which DFT may not use (11 atoms): 15 s on 4 vCPUs (Intel Xeon).", "r²SCAN single point, 2 runs (11 atoms): 14 s (288 k-points, light settings) and 15 s (100 k-points, spin-polarised) on 4 vCPUs (AMD EPYC).", "r²SCAN single point, 3 runs (11 atoms): from 7 s (288 k-points, spin-polarised, light settings) to 14 s (768 k-points) on 16 vCPUs (AMD EPYC), summing to 33 s.", "r²SCAN relaxation, 2 runs (11 atoms): 17 s (300 k-points, 8 steps) and 32 s (768 k-points, 6 steps) on 16 vCPUs.", "r²SCAN single point with band energies (11 atoms, 384 k-points, bands at 432 k-points): 23 s on 16 vCPUs (AMD EPYC).", "Together these used 31 vCPU-minutes."]}}